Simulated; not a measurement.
{"formula": "Fe5Ga3", "space_group": "Cmmm", "property": "optical response and colour of a metal", "method": {"name": "r²SCAN", "program": "dft", "known_error": "In our tests on 21 metals, its reflectance near 633 nm missed the measured one by 4 percentage points in the median, but by 19 to 28 in copper, TiN and AuAl₂, and in an earlier test by 38 in VN."}, "notes": ["The spectrum is that of independent particles, without local fields or spin–orbit coupling. The free electrons' damping isn't calculated, but taken as 0.1 eV. The transitions between bands are smeared by 0.1 eV, and their lifetimes, which would smooth peaks and dips, are left out.", "A reflectance is a flat surface's at normal incidence, and the colour is that of its mirror reflection in daylight. They and ε are means over polarisations. The film is free-standing and has that mean ε, and the sunlight is AM1.5G. The sphere is far smaller than the wavelength, and a value for a range is a mean over photon energy.", "These are the figures of the magnetic order that is given, and can change much with that order. The plasma energy and colour can be far off if the moments are false.", "The lowest plasmon is taken as the first energy at which ε₁ rises through zero with an ε₂ under 2, or under 5 if that zero is sharp. The strongest peak of energy loss can lie far higher. Over 8 eV ε₁ often grazes zero, so the plasmon can be many eV wide, and another zero could have counted. Its energy hasn't been tested against measurement.", "The remaining notes are on the crystal's structure and ground state.", "r²SCAN puts the magnetic metals Cr, Fe and Co too low in energy beside many of their compounds, so one that has been made can seem unstable, most of all where that element is among its competing phases.", "r²SCAN can give a metal moments that are too large, or that the real one lacks, and can choose the wrong order."], "structure": {"cell": {"a": 7.571, "b": 7.738, "c": 3.471}, "sites": [["Fe", "2a", 0, 0, 0], ["Fe", "4e", 0.25, 0.25, 0], ["Fe", "4h", 0.2499, 0, 0.5], ["Ga", "2b", 0.5, 0, 0], ["Ga", "4j", 0, 0.2368, 0.5]], "relaxed_in": "r²SCAN", "starting_structure": "a calculated one from the Alexandria database"}, "values": {"unscreened_plasma_energy_of_free_electrons_eV": 5.48, "least_unscreened_plasma_energy_over_polarisations_eV": 5.32, "polarisation_of_plasmon_and_onset": "none, as they are those of the mean ε", "lowest_plasmon_eV": 17.44, "interband_onset_eV": null, "reflectance_percent": {"450 nm": 48, "550 nm": 57, "633 nm": 60, "650 nm": 60}, "permittivity_at_633_nm": {"ε1": -6.1, "ε2": 18}, "interband_ε2": {"0.5 eV": 75, "0.75 eV": 42, "1 eV": 31, "1.25 eV": 24, "1.5 eV": 21, "2 eV": 18, "3 eV": 11, "5 eV": 7.9}, "plasmonic_quality_−ε1/ε2_at_633_nm": 0.33, "colour_CIELAB": {"L*": 80, "a*": -1, "b*": 8, "C*": 8}, "sunlight_absorbed_by_an_opaque_piece_percent": 36, "daylight_through_a_10_nm_film_percent": 27, "width_of_hyperbolic_range_eV": 0.0, "absorption_of_a_small_sphere_in_water_um2_per_um3": {"400 to 700 nm": 19, "700 to 1350 nm": 5.3}, "mean_interband_ε2_from_800_to_2500_nm": 35}, "ground_state": {"method": "r²SCAN", "program": "dft", "energy_above_hull_meV_per_atom": 27, "magnetic_order": "ferromagnetic"}, "notes_on_the_results": {"notes": ["The free electrons' plasma energy is 5.48 eV (5.3 along a, 5.4 along b and 5.7 along c). The mean ε₁ first rises through zero at 4.29 eV, but with an ε₂ of 8.0 that is too damped to count as a plasmon. The lowest zero that is sharp, or has little loss, is the plasmon at 17.44 eV.", "Up to 8 eV, the mean ε₂ of the transitions between bands has a local peak of 11 at 6.4 eV. It is already over 1 at 0.3 eV, the lowest energy that is looked at, so no onset is given. A clear window, in which it stays under 1 just above the plasmon, is looked for only where the plasmon lies under 5 eV.", "At 633 nm, depending on the polarisation, it reflects 63% along a, 57% along b and 59% along c, a contrast of 5 points by the unrounded values.", "The absorption of a small sphere of it in water has no strong, clear peak between 0.5 and 5 eV, but rises to 51 μm² per μm³ by 5 eV. The sphere's plasmon needs ε₁ near −3.5 and a small ε₂.", "From 5.63 eV to 6.22 eV, ε₁ is negative for one polarisation and positive for another, and that is the widest of several such stretches. But to count as hyperbolic it has to be larger in size than ε₂ in both, and no such range is 0.05 eV wide. Within that stretch it comes nearest at 6.04 eV, where ε is −0.55 + 8.1i along a, 1.0 + 10i along b and 0.73 + 10i along c."]}, "run_times": {"this_property": ["r²SCAN single point with independent-particle optics (8 atoms, 900 k-points, 58 empty bands, spin-polarised): 64 min on 16 vCPUs (AMD EPYC)."]}}